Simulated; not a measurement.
{"formula": "LiMoFeAl", "space_group": "F-43m", "property": "plasma frequency and Fermi velocity", "method": {"name": "r²SCAN", "program": "The DFT code and BoltzTraP2 26.3.1", "known_error": "In our tests on 28 metals, its plasma frequencies missed the measured ones by 13% in the median and were mostly too high, most of all in the magnets Fe and FeSn, at 1.7 and 2.6 times the measured."}, "notes": ["BoltzTraP2 interpolated the bands from 328 irreducible k-points. The sums over the Fermi surface are at 300 K, without spin–orbit coupling. The plasma frequency is Drude's, unscreened. All electrons are taken to have one mean free path λ, which isn't calculated. Correlations that make electrons heavier are left out.", "The remaining notes are on the crystal's structure and ground state.", "r²SCAN puts the magnetic metals Cr, Fe and Co too low in energy beside many of their compounds, so one that has been made can seem unstable, most of all where that element is among its competing phases."], "caution": "Some of these results are doubtful; see the notes after them.", "structure": {"cell": {"a": 5.81}, "sites": [["Li", "4a", 0, 0, 0], ["Mo", "4c", 0.25, 0.25, 0.25], ["Fe", "4b", 0.5, 0.5, 0.5], ["Al", "4d", 0.75, 0.75, 0.75]], "relaxed_in": "r²SCAN", "starting_structure": "a calculated one from the Open Quantum Materials Database"}, "values": {"plasma_frequency_eV": 1.36, "rms_fermi_velocity_1e5_m_per_s": 4.4, "resistivity_times_mean_free_path_1e-16_ohm_m2": 120}, "ground_state": {"method": "r²SCAN", "program": "dft", "energy_above_hull_meV_per_atom": 148, "magnetic_order": "none"}, "notes_on_the_results": {"notes": ["On their own k-mesh, these sums have 0.045 states per eV and atom at the Fermi level.", "In this method it has few carriers, whose number rests on a slight overlap of the bands, so these figures are only rough."]}, "run_times": {"this_property": ["r²SCAN single point with band energies, 5 runs (4 atoms, 1,024 k-points): from 10 s (bands at 56 k-points) to 17 s (bands at 320 k-points) on 4 vCPUs (Intel Xeon), summing to 67 s.", "BoltzTraP2, band interpolation and Boltzmann transport, 3 runs (4 atoms, 3 bands): from 6 s (56 irreducible k-points) to 7 s (145 irreducible k-points) on 4 vCPUs (Intel Xeon), summing to 19 s.", "Together these used 5.7 vCPU-minutes."]}}